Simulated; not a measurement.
{"series": "A molecule breaks one of a surface atom's bonds (the etchant: H₂O; the surface: Ge(100)-(2×1), with one H on each dimer atom; the site: 1; the bond: to *Ge (a back bond); the atom's end groups: (OH)₃; the atom's bonds to the solid: 1; the earlier steps: 2 × H₂O)", "what_changes": "the proton's relay", "about": "These values are gathered from the members' own records, and the series may have further members that aren't given here. A pair of members is compared in the methods that have both. The methods disagree on it if two put it in opposite orders, each by more than any stated margin, and it's otherwise too close to tell if one is within that margin. Signs are counted likewise. A percentage is null where the mean size is within the margin. Agreement between methods doesn't show that they're right.", "quantities": [{"quantity": "the barrier from the lowest earlier minimum on the surface to the saddle, in eV", "methods_and_checks": ["Plane-wave PAW DFT on slabs in VASP 6.6.1, with no zero-point terms. A learned potential proposed the structures, r²SCAN+rVV10 converged them, and any other method is a single point on those. Where 17 saddles from the same search were set against experiments, mostly for small molecules on silicon and metals, r²SCAN+rVV10's energy from the gas was off by 0.38 eV on average (70% of their mean size), and too low in 16. Against seven measured activation energies of eliminations from silanes, halodisilanes and germanes in the gas, r²SCAN+rVV10 with zero-point terms was off by 0.18 eV on average (8%), and missed our mark on the changes between like reactions (0.28 eV off, or about 100% of their mean size). On those molecules ωB97M-V (7%) and CCSD(T) (5%) met our marks. The highest step of one atom's removal didn't predict the measured activation energies of eight whole etches of Si and SiO₂, and missed our mark. Three of those, all by halogens or their atoms, had a stage for which no path to a stable product was found, and the other five were off by 0.8 eV on average (about 80%). These checks, and any counts of repeated searches, are from calculations in our DFT code, another code. The quickest 26 of 28 steps that were searched afresh in both codes had the same sort of outcome, though in one a search found only a part of the path. Their r²SCAN+rVV10 barriers and other energies differed by a mean 0.018 eV (under 2%), and by at most 0.05 eV but for two reaction energies (0.13 and 0.28 eV), whose searches probably found different products. The other 2 weren't compared. RPBE has no dispersion term, so can put a state that dispersion binds, as it does a large adsorbed molecule, far too high. The methods' agreement is therefore also counted without it. A value “on a cluster” is a hybrid's on the slab, corrected to the named method on a cluster that is cut from it, and so isn't independent of that hybrid's."], "members": [{"member": "H₂O", "note": "Only a part of the step has a saddle. Earlier steps left its group in a pit, and the value includes the relief of any strain there."}, {"member": "NH₃", "note": "Earlier steps left its group in a pit, and the value includes the relief of any strain there.", "r²SCAN+rVV10": 0.99, "HSE06-D3(BJ)": 1.05, "rev-vdW-DF2": 1.02, "RPBE": 1.11, "ωB97M-V on a cluster": 1.08}, {"member": "none", "note": "Earlier steps left its group in a pit, and the value includes the relief of any strain there.", "r²SCAN+rVV10": 1.62, "HSE06-D3(BJ)": 1.65, "rev-vdW-DF2": 1.56, "RPBE": 1.58, "ωB97M-V on a cluster": 1.72}], "agreement": {"margin": 0.03, "all methods but RPBE and ωB97M-V on a cluster": {"on_each_member's_sign": {"agree": 2, "disagree": 0}, "on_each_pair's_order": {"agree": 1, "disagree": 0}}, "all methods": {"on_each_member's_sign": {"agree": 2, "disagree": 0}, "on_each_pair's_order": {"agree": 1, "disagree": 0}}, "HSE06-D3(BJ) against r²SCAN+rVV10": {"on_each_member's_sign": {"agree": 2, "disagree": 0}, "on_each_pair's_order": {"agree": 1, "disagree": 0}, "mean_difference": 0.045, "mean_absolute_difference_as_percent_of_the_mean_size": 3.4, "mean_absolute_difference_in_changes_between_members_as_percent_of_their_mean_size": 4.8}, "rev-vdW-DF2 against r²SCAN+rVV10": {"on_each_member's_sign": {"agree": 2, "disagree": 0}, "on_each_pair's_order": {"agree": 1, "disagree": 0}, "mean_difference": -0.015, "mean_absolute_difference_as_percent_of_the_mean_size": 3.4, "mean_absolute_difference_in_changes_between_members_as_percent_of_their_mean_size": 14.3}, "RPBE against r²SCAN+rVV10": {"on_each_member's_sign": {"agree": 2, "disagree": 0}, "on_each_pair's_order": {"agree": 1, "disagree": 0}, "mean_difference": 0.04, "mean_absolute_difference_as_percent_of_the_mean_size": 6.1, "mean_absolute_difference_in_changes_between_members_as_percent_of_their_mean_size": 25.4}, "ωB97M-V on a cluster against r²SCAN+rVV10": {"on_each_member's_sign": {"agree": 2, "disagree": 0}, "on_each_pair's_order": {"agree": 1, "disagree": 0}, "mean_difference": 0.095, "mean_absolute_difference_as_percent_of_the_mean_size": 7.3, "mean_absolute_difference_in_changes_between_members_as_percent_of_their_mean_size": 1.6}}}, {"quantity": "the largest rise on the whole way from the reactants to the products, any desorption included, in eV", "methods_and_checks": ["Plane-wave PAW DFT on slabs in VASP 6.6.1, with no zero-point terms. A learned potential proposed the structures, r²SCAN+rVV10 converged them, and any other method is a single point on those. Where 17 saddles from the same search were set against experiments, mostly for small molecules on silicon and metals, r²SCAN+rVV10's energy from the gas was off by 0.38 eV on average (70% of their mean size), and too low in 16. Against seven measured activation energies of eliminations from silanes, halodisilanes and germanes in the gas, r²SCAN+rVV10 with zero-point terms was off by 0.18 eV on average (8%), and missed our mark on the changes between like reactions (0.28 eV off, or about 100% of their mean size). On those molecules ωB97M-V (7%) and CCSD(T) (5%) met our marks. The highest step of one atom's removal didn't predict the measured activation energies of eight whole etches of Si and SiO₂, and missed our mark. Three of those, all by halogens or their atoms, had a stage for which no path to a stable product was found, and the other five were off by 0.8 eV on average (about 80%). These checks, and any counts of repeated searches, are from calculations in our DFT code, another code. The quickest 26 of 28 steps that were searched afresh in both codes had the same sort of outcome, though in one a search found only a part of the path. Their r²SCAN+rVV10 barriers and other energies differed by a mean 0.018 eV (under 2%), and by at most 0.05 eV but for two reaction energies (0.13 and 0.28 eV), whose searches probably found different products. The other 2 weren't compared. RPBE has no dispersion term, so can put a state that dispersion binds, as it does a large adsorbed molecule, far too high. The methods' agreement is therefore also counted without it. A value “on a cluster” is a hybrid's on the slab, corrected to the named method on a cluster that is cut from it, and so isn't independent of that hybrid's."], "members": [{"member": "H₂O", "note": "Only a part of the step has a saddle. Earlier steps left its group in a pit, and the value includes the relief of any strain there."}, {"member": "NH₃", "note": "Earlier steps left its group in a pit, and the value includes the relief of any strain there. It includes the relay's own desorption.", "r²SCAN+rVV10": 1.36, "HSE06-D3(BJ)": 1.41, "rev-vdW-DF2": 1.41, "RPBE": 1.11, "ωB97M-V on a cluster": 1.21}, {"member": "none", "note": "Earlier steps left its group in a pit, and the value includes the relief of any strain there.", "r²SCAN+rVV10": 1.62, "HSE06-D3(BJ)": 1.65, "rev-vdW-DF2": 1.56, "RPBE": 1.58, "ωB97M-V on a cluster": 1.72}], "agreement": {"margin": 0.03, "all methods but RPBE and ωB97M-V on a cluster": {"on_each_member's_sign": {"agree": 2, "disagree": 0}, "on_each_pair's_order": {"agree": 1, "disagree": 0}}, "all methods": {"on_each_member's_sign": {"agree": 2, "disagree": 0}, "on_each_pair's_order": {"agree": 1, "disagree": 0}}, "HSE06-D3(BJ) against r²SCAN+rVV10": {"on_each_member's_sign": {"agree": 2, "disagree": 0}, "on_each_pair's_order": {"agree": 1, "disagree": 0}, "mean_difference": 0.04, "mean_absolute_difference_as_percent_of_the_mean_size": 2.7, "mean_absolute_difference_in_changes_between_members_as_percent_of_their_mean_size": 7.7}, "rev-vdW-DF2 against r²SCAN+rVV10": {"on_each_member's_sign": {"agree": 2, "disagree": 0}, "on_each_pair's_order": {"agree": 1, "disagree": 0}, "mean_difference": -0.005, "mean_absolute_difference_as_percent_of_the_mean_size": 3.7, "mean_absolute_difference_in_changes_between_members_as_percent_of_their_mean_size": 42.3}, "RPBE against r²SCAN+rVV10": {"on_each_member's_sign": {"agree": 2, "disagree": 0}, "on_each_pair's_order": {"agree": 1, "disagree": 0}, "mean_difference": -0.145, "mean_absolute_difference_as_percent_of_the_mean_size": 9.7, "mean_absolute_difference_in_changes_between_members_as_percent_of_their_mean_size": 80.8}, "ωB97M-V on a cluster against r²SCAN+rVV10": {"on_each_member's_sign": {"agree": 2, "disagree": 0}, "on_each_pair's_order": {"agree": 1, "disagree": 0}, "mean_difference": -0.025, "mean_absolute_difference_as_percent_of_the_mean_size": 8.4, "mean_absolute_difference_in_changes_between_members_as_percent_of_their_mean_size": 96.2}}}, {"quantity": "the saddle's energy from the gas, in eV", "methods_and_checks": ["Plane-wave PAW DFT on slabs in VASP 6.6.1, with no zero-point terms. A learned potential proposed the structures, r²SCAN+rVV10 converged them, and any other method is a single point on those. Where 17 saddles from the same search were set against experiments, mostly for small molecules on silicon and metals, r²SCAN+rVV10's energy from the gas was off by 0.38 eV on average (70% of their mean size), and too low in 16. Against seven measured activation energies of eliminations from silanes, halodisilanes and germanes in the gas, r²SCAN+rVV10 with zero-point terms was off by 0.18 eV on average (8%), and missed our mark on the changes between like reactions (0.28 eV off, or about 100% of their mean size). On those molecules ωB97M-V (7%) and CCSD(T) (5%) met our marks. The highest step of one atom's removal didn't predict the measured activation energies of eight whole etches of Si and SiO₂, and missed our mark. Three of those, all by halogens or their atoms, had a stage for which no path to a stable product was found, and the other five were off by 0.8 eV on average (about 80%). These checks, and any counts of repeated searches, are from calculations in our DFT code, another code. The quickest 26 of 28 steps that were searched afresh in both codes had the same sort of outcome, though in one a search found only a part of the path. Their r²SCAN+rVV10 barriers and other energies differed by a mean 0.018 eV (under 2%), and by at most 0.05 eV but for two reaction energies (0.13 and 0.28 eV), whose searches probably found different products. The other 2 weren't compared. RPBE has no dispersion term, so can put a state that dispersion binds, as it does a large adsorbed molecule, far too high. The methods' agreement is therefore also counted without it. A value “on a cluster” is a hybrid's on the slab, corrected to the named method on a cluster that is cut from it, and so isn't independent of that hybrid's."], "members": [{"member": "H₂O", "note": "Only a part of the step has a saddle. Earlier steps left its group in a pit, and the value includes the relief of any strain there."}, {"member": "NH₃", "note": "Earlier steps left its group in a pit, and the value includes the relief of any strain there.", "r²SCAN+rVV10": -0.09, "HSE06-D3(BJ)": 0.03, "rev-vdW-DF2": -0.02, "RPBE": 0.65, "ωB97M-V on a cluster": 0.13}, {"member": "none", "note": "Earlier steps left its group in a pit, and the value includes the relief of any strain there.", "r²SCAN+rVV10": 1.12, "HSE06-D3(BJ)": 1.21, "rev-vdW-DF2": 1.12, "RPBE": 1.42, "ωB97M-V on a cluster": 1.29}], "agreement": {"margin": 0.03, "all methods but RPBE and ωB97M-V on a cluster": {"on_each_member's_sign": {"agree": 1, "disagree": 0, "too_close_to_tell": 1}, "on_each_pair's_order": {"agree": 1, "disagree": 0}}, "all methods": {"on_each_member's_sign": {"agree": 1, "disagree": 1}, "on_each_pair's_order": {"agree": 1, "disagree": 0}}, "HSE06-D3(BJ) against r²SCAN+rVV10": {"on_each_member's_sign": {"agree": 1, "disagree": 0, "too_close_to_tell": 1}, "on_each_pair's_order": {"agree": 1, "disagree": 0}, "mean_difference": 0.105, "mean_absolute_difference_as_percent_of_the_mean_size": 17.4, "mean_absolute_difference_in_changes_between_members_as_percent_of_their_mean_size": 2.5}, "rev-vdW-DF2 against r²SCAN+rVV10": {"on_each_member's_sign": {"agree": 1, "disagree": 0, "too_close_to_tell": 1}, "on_each_pair's_order": {"agree": 1, "disagree": 0}, "mean_difference": 0.035, "mean_absolute_difference_as_percent_of_the_mean_size": 5.8, "mean_absolute_difference_in_changes_between_members_as_percent_of_their_mean_size": 5.8}, "RPBE against r²SCAN+rVV10": {"on_each_member's_sign": {"agree": 1, "disagree": 1}, "on_each_pair's_order": {"agree": 1, "disagree": 0}, "mean_difference": 0.52, "mean_absolute_difference_as_percent_of_the_mean_size": 86.0, "mean_absolute_difference_in_changes_between_members_as_percent_of_their_mean_size": 36.4}, "ωB97M-V on a cluster against r²SCAN+rVV10": {"on_each_member's_sign": {"agree": 1, "disagree": 1}, "on_each_pair's_order": {"agree": 1, "disagree": 0}, "mean_difference": 0.195, "mean_absolute_difference_as_percent_of_the_mean_size": 32.2, "mean_absolute_difference_in_changes_between_members_as_percent_of_their_mean_size": 4.1}}}, {"quantity": "the adsorption energy, in eV", "methods_and_checks": ["Plane-wave PAW DFT on slabs in VASP 6.6.1, with no zero-point terms. A learned potential proposed the structures, r²SCAN+rVV10 converged them, and any other method is a single point on those. Where 17 saddles from the same search were set against experiments, mostly for small molecules on silicon and metals, r²SCAN+rVV10's energy from the gas was off by 0.38 eV on average (70% of their mean size), and too low in 16. Against seven measured activation energies of eliminations from silanes, halodisilanes and germanes in the gas, r²SCAN+rVV10 with zero-point terms was off by 0.18 eV on average (8%), and missed our mark on the changes between like reactions (0.28 eV off, or about 100% of their mean size). On those molecules ωB97M-V (7%) and CCSD(T) (5%) met our marks. The highest step of one atom's removal didn't predict the measured activation energies of eight whole etches of Si and SiO₂, and missed our mark. Three of those, all by halogens or their atoms, had a stage for which no path to a stable product was found, and the other five were off by 0.8 eV on average (about 80%). These checks, and any counts of repeated searches, are from calculations in our DFT code, another code. The quickest 26 of 28 steps that were searched afresh in both codes had the same sort of outcome, though in one a search found only a part of the path. Their r²SCAN+rVV10 barriers and other energies differed by a mean 0.018 eV (under 2%), and by at most 0.05 eV but for two reaction energies (0.13 and 0.28 eV), whose searches probably found different products. The other 2 weren't compared. RPBE has no dispersion term, so can put a state that dispersion binds, as it does a large adsorbed molecule, far too high. The methods' agreement is therefore also counted without it. A value “on a cluster” is a hybrid's on the slab, corrected to the named method on a cluster that is cut from it, and so isn't independent of that hybrid's."], "members": [{"member": "H₂O", "note": "Its own record lists a doubt. Earlier steps left its group in a pit, and the value includes the relief of any strain there.", "r²SCAN+rVV10": -1.03, "HSE06-D3(BJ)": -0.98, "rev-vdW-DF2": -1.01, "RPBE": -0.48, "ωB97M-V on a cluster": -0.9}, {"member": "NH₃", "note": "Earlier steps left its group in a pit, and the value includes the relief of any strain there.", "r²SCAN+rVV10": -1.08, "HSE06-D3(BJ)": -1.02, "rev-vdW-DF2": -1.04, "RPBE": -0.47, "ωB97M-V on a cluster": -0.95}, {"member": "none", "note": "Earlier steps left its group in a pit, and the value includes the relief of any strain there.", "r²SCAN+rVV10": -0.5, "HSE06-D3(BJ)": -0.44, "rev-vdW-DF2": -0.45, "RPBE": -0.17, "ωB97M-V on a cluster": -0.43}], "agreement": {"margin": 0.03, "all methods but RPBE and ωB97M-V on a cluster": {"on_each_member's_sign": {"agree": 3, "disagree": 0}, "on_each_pair's_order": {"agree": 2, "disagree": 0, "too_close_to_tell": 1}}, "all methods": {"on_each_member's_sign": {"agree": 3, "disagree": 0}, "on_each_pair's_order": {"agree": 2, "disagree": 0, "too_close_to_tell": 1}}, "HSE06-D3(BJ) against r²SCAN+rVV10": {"on_each_member's_sign": {"agree": 3, "disagree": 0}, "on_each_pair's_order": {"agree": 3, "disagree": 0}, "mean_difference": 0.0567, "mean_absolute_difference_as_percent_of_the_mean_size": 6.5, "mean_absolute_difference_in_changes_between_members_as_percent_of_their_mean_size": 1.7}, "rev-vdW-DF2 against r²SCAN+rVV10": {"on_each_member's_sign": {"agree": 3, "disagree": 0}, "on_each_pair's_order": {"agree": 2, "disagree": 0, "too_close_to_tell": 1}, "mean_difference": 0.0367, "mean_absolute_difference_as_percent_of_the_mean_size": 4.2, "mean_absolute_difference_in_changes_between_members_as_percent_of_their_mean_size": 5.2}, "RPBE against r²SCAN+rVV10": {"on_each_member's_sign": {"agree": 3, "disagree": 0}, "on_each_pair's_order": {"agree": 2, "disagree": 0, "too_close_to_tell": 1}, "mean_difference": 0.497, "mean_absolute_difference_as_percent_of_the_mean_size": 57.1, "mean_absolute_difference_in_changes_between_members_as_percent_of_their_mean_size": 48.3}, "ωB97M-V on a cluster against r²SCAN+rVV10": {"on_each_member's_sign": {"agree": 3, "disagree": 0}, "on_each_pair's_order": {"agree": 3, "disagree": 0}, "mean_difference": 0.11, "mean_absolute_difference_as_percent_of_the_mean_size": 12.6, "mean_absolute_difference_in_changes_between_members_as_percent_of_their_mean_size": 10.3}}}, {"quantity": "the reaction energy, in eV", "methods_and_checks": ["Plane-wave PAW DFT on slabs in VASP 6.6.1, with no zero-point terms. A learned potential proposed the structures, r²SCAN+rVV10 converged them, and any other method is a single point on those. Where 17 saddles from the same search were set against experiments, mostly for small molecules on silicon and metals, r²SCAN+rVV10's energy from the gas was off by 0.38 eV on average (70% of their mean size), and too low in 16. Against seven measured activation energies of eliminations from silanes, halodisilanes and germanes in the gas, r²SCAN+rVV10 with zero-point terms was off by 0.18 eV on average (8%), and missed our mark on the changes between like reactions (0.28 eV off, or about 100% of their mean size). On those molecules ωB97M-V (7%) and CCSD(T) (5%) met our marks. The highest step of one atom's removal didn't predict the measured activation energies of eight whole etches of Si and SiO₂, and missed our mark. Three of those, all by halogens or their atoms, had a stage for which no path to a stable product was found, and the other five were off by 0.8 eV on average (about 80%). These checks, and any counts of repeated searches, are from calculations in our DFT code, another code. The quickest 26 of 28 steps that were searched afresh in both codes had the same sort of outcome, though in one a search found only a part of the path. Their r²SCAN+rVV10 barriers and other energies differed by a mean 0.018 eV (under 2%), and by at most 0.05 eV but for two reaction energies (0.13 and 0.28 eV), whose searches probably found different products. The other 2 weren't compared. RPBE has no dispersion term, so can put a state that dispersion binds, as it does a large adsorbed molecule, far too high. The methods' agreement is therefore also counted without it. A value “on a cluster” is a hybrid's on the slab, corrected to the named method on a cluster that is cut from it, and so isn't independent of that hybrid's. A relay comes back unchanged, so it can't change this energy. Any differences here only show which forms of the surface and the product each case's search found."], "members": [{"member": "H₂O", "note": "Its own record lists a doubt. Earlier steps left its group in a pit, and the value includes the relief of any strain there.", "r²SCAN+rVV10": 0.28, "HSE06-D3(BJ)": 0.39, "rev-vdW-DF2": 0.36, "RPBE": -0.37, "ωB97M-V on a cluster": 0.26}, {"member": "NH₃", "note": "Earlier steps left its group in a pit, and the value includes the relief of any strain there.", "r²SCAN+rVV10": 0.28, "HSE06-D3(BJ)": 0.39, "rev-vdW-DF2": 0.36, "RPBE": -0.37, "ωB97M-V on a cluster": 0.26}, {"member": "none", "note": "Earlier steps left its group in a pit, and the value includes the relief of any strain there.", "r²SCAN+rVV10": 0.28, "HSE06-D3(BJ)": 0.39, "rev-vdW-DF2": 0.36, "RPBE": -0.37, "ωB97M-V on a cluster": 0.27}], "agreement": {"margin": 0.03, "all methods but RPBE and ωB97M-V on a cluster": {"on_each_member's_sign": {"agree": 3, "disagree": 0}, "on_each_pair's_order": {"agree": 0, "disagree": 0, "too_close_to_tell": 3}}, "all methods": {"on_each_member's_sign": {"agree": 0, "disagree": 3}, "on_each_pair's_order": {"agree": 0, "disagree": 0, "too_close_to_tell": 3}}, "HSE06-D3(BJ) against r²SCAN+rVV10": {"on_each_member's_sign": {"agree": 3, "disagree": 0}, "on_each_pair's_order": {"agree": 0, "disagree": 0, "too_close_to_tell": 3}, "mean_difference": 0.11, "mean_absolute_difference_as_percent_of_the_mean_size": 39.3, "mean_absolute_difference_in_changes_between_members_as_percent_of_their_mean_size": null}, "rev-vdW-DF2 against r²SCAN+rVV10": {"on_each_member's_sign": {"agree": 3, "disagree": 0}, "on_each_pair's_order": {"agree": 0, "disagree": 0, "too_close_to_tell": 3}, "mean_difference": 0.08, "mean_absolute_difference_as_percent_of_the_mean_size": 28.6, "mean_absolute_difference_in_changes_between_members_as_percent_of_their_mean_size": null}, "RPBE against r²SCAN+rVV10": {"on_each_member's_sign": {"agree": 0, "disagree": 3}, "on_each_pair's_order": {"agree": 0, "disagree": 0, "too_close_to_tell": 3}, "mean_difference": -0.65, "mean_absolute_difference_as_percent_of_the_mean_size": 232.1, "mean_absolute_difference_in_changes_between_members_as_percent_of_their_mean_size": null}, "ωB97M-V on a cluster against r²SCAN+rVV10": {"on_each_member's_sign": {"agree": 3, "disagree": 0}, "on_each_pair's_order": {"agree": 0, "disagree": 0, "too_close_to_tell": 3}, "mean_difference": -0.0167, "mean_absolute_difference_as_percent_of_the_mean_size": 6.0, "mean_absolute_difference_in_changes_between_members_as_percent_of_their_mean_size": null}}}]}